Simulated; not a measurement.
{"material": "amorphous SiO₂/largely crystalline HfO₂ with an oxide layer of 50% Gd and 50% Sm", "family": "dipole layers between amorphous silica and largely crystalline hafnia", "design": {"dopant": "Sm", "codopant": "Gd", "share": 50}, "added_cations_1e14_per_cm2": {"Gd": 3.63, "Sm": 3.63}, "method": "Learned potentials made this structure. NEP89 quenched the two films, and PET-MAD relaxed them, and then, with every mass set to 25 u, melted the middle of the stack at 5000 K, held it at 3200 K for 4.5 ps, cooled it to 1400 K in 9 ps and then to 100 K, and relaxed it. r²SCAN in VASP at 420 eV (PAW, Γ point, dipole correction) then relaxed it for up to 12 steps, towards 0.12 eV/Å. Atoms tagged 0 stayed where the potentials put them, and those tagged 2 moved as one body. A threshold shift is the vacuum step of a blank, which is the same stack with a layer of HfO₂, less this stack's. The learned potential is poor for open 4f shells, so it melted Y in place of Gd, and only the DFT relaxation tells the two apart. There Gd is trivalent, with its 4f electrons held in the core, so their levels are left out of the gap. The learned potential is poor for open 4f shells, so it melted Y in place of Sm, and only the DFT relaxation tells the two apart. There Sm is trivalent, with its 4f electrons held in the core, so their levels are left out of the gap. Our DFT code has no PAW file of Eu, Gd or Yb with 4f in the core, so VASP calculated these cells. The undoped ones are our DFT code's.", "check_against_measurements": "This method missed its check: for six elements, differences between mean shifts were 0.32 V off, where 0.25 was allowed and predicting no change gives 0.44. That supports a large change's direction, and not its size. The other quantities are unchecked. Measured with Gd alone, in other stacks: about −0.35 V from a cap of unknown dose, though +0.11 V without the gate's silicon overlayer (Caraveo-Frescas et al., Applied Physics Letters, 2012). No measured shift was compared for Sm.", "limits": "There is no silicon channel, gate metal or fixed charge, and the layer was put at the interface by hand. The potentials have no explicit long-range electrostatics. PET-MAD's energies favour large dipoles more than r²SCAN's do, so it probably exaggerates differences between layers. The slab's free faces can set its gap. The melt's height is fixed by an assumed volume for each oxide, which the added thickness mostly repeats.", "note": "This is one small glass. Its step scatters from glass to glass by 0.6 to 1.2 V, depending on the layer, so only the mean of many is a prediction. A state's shares are of its weight inside VASP's PAW spheres, and another division would give other shares.", "caution": "Some of these results are doubtful; see the notes after them.", "zero_of_the_shifts": "The blank only adds HfO₂ to HfO₂, which should shift nothing, yet its vacuum step lies 0.26 ± 0.05 V from that of the stack with no layer, for an unknown cause. So the zero of these shifts is unsure by about that much, and those from the blank were mostly more negative than the measured ones.", "threshold_shift_of_all_cells_V": {"mean": -0.564, "standard_error": 0.083, "cells": 127, "mean_from_the_stack_with_no_layer": -0.296}, "r2SCAN": {"vacuum_step_hafnia_less_silica_eV": -0.897, "slab_gap_eV": 3.965, "highest_filled_state_shares": {"Si": 0.0, "O": 0.77, "Hf": 0.0, "Sm": 0.08, "Gd": 0.15}, "lowest_empty_state_shares": {"Si": 0.0, "O": 0.15, "Hf": 0.85, "Sm": 0.0, "Gd": 0.0}, "threshold_shift_V": 0.275, "largest_force_left_eV_per_angstrom": 0.09, "dopants": {"Gd": {"effective_coordination_number": 5.14, "oxygen_bond_angstrom": 2.239, "share_of_its_oxygens_on_Si": 0.55, "share_of_its_oxygens_on_Hf": 0.64}, "Sm": {"effective_coordination_number": 5.49, "oxygen_bond_angstrom": 2.323, "share_of_its_oxygens_on_Si": 0.65, "share_of_its_oxygens_on_Hf": 0.4}}, "Si_O_Si_bridges": 36, "oxygens_on_one_Si": 24, "O_O_bonds": 0}, "structure_from_the_learned_potentials": {"cell_angstrom": [10.5, 10.5, 30.0], "elements": "Si O O Si Si O O O O Si O O O Si O Si O Si O O O O Si O Si Si Si Si O O Si O O O Si Si Si Si O O O O Si O O O Si O O O O O O O O Si O O O O O O O O O Si O Si O Si O Si O O O Hf O O Hf O Hf Hf Hf O O Hf Hf O Hf O O O Hf O Hf O O O O O Hf Hf O O Hf O Hf O O O O O O Hf Hf O O Hf O O O O O Hf O Hf O O O Hf O Hf O O O Hf Hf O O Hf O O O O O Sm Sm O O O O O Gd Gd O O O Gd Sm O O Sm O Gd", "tags": "01111010111010101101110001110011001101001000010100111111110111100010000121221121212121122221121111212221221111211112212212112222221221121211212111111111111111111111", "positions_angstrom": [[6.169, 8.598, 8.855], [0.292, 9.898, 12.196], [10.069, 3.062, 10.459], [0.21, 8.647, 11.228], [9.166, 2.031, 14.919], [3.147, 6.063, 7.096], [3.568, 6.462, 11.052], [7.966, 6.501, 6.352], [5.58, 8.036, 10.31], [0.495, 7.579, 17.022], [0.132, 1.75, 15.642], [3.481, 0.656, 8.515], [5.71, 4.054, 14.047], [1.668, 5.991, 7.786], [5.342, 0.756, 15.685], [1.436, 3.488, 6.487], [7.119, 9.276, 15.838], [2.221, 3.856, 13.927], [7.749, 8.847, 9.046], [1.865, 3.175, 17.153], [5.095, 1.218, 10.512], [1.285, 7.516, 11.731], [9.06, 3.06, 6.832], [9.16, 4.525, 7.477], [2.323, 1.757, 8.703], [0.215, 3.948, 11.678], [4.874, 4.64, 12.836], [2.015, 6.348, 10.805], [2.502, 4.258, 5.474], [5.231, 5.897, 5.696], [9.093, 8.121, 9.527], [9.804, 4.829, 12.704], [0.892, 1.212, 9.225], [1.892, 6.64, 9.266], [4.865, 7.274, 11.593], [1.067, 1.795, 16.983], [6.396, 6.218, 6.84], [6.801, 0.312, 16.239], [6.425, 4.864, 7.777], [9.197, 1.808, 7.866], [1.693, 8.649, 17.13], [5.918, 7.503, 7.695], [6.14, 3.351, 7.2], [2.119, 2.193, 7.151], [5.834, 2.175, 8.269], [2.926, 2.668, 9.93], [3.899, 4.96, 6.123], [4.367, 8.241, 12.791], [10.445, 3.09, 5.892], [4.702, 3.563, 6.451], [3.56, 7.033, 16.017], [3.274, 1.186, 12.265], [1.3, 4.964, 11.039], [9.492, 1.417, 13.477], [5.633, 5.974, 12.245], [3.92, 2.171, 11.152], [4.612, 3.508, 11.71], [8.888, 0.769, 10.171], [7.493, 2.953, 6.317], [3.317, 4.987, 13.4], [9.093, 8.119, 11.226], [0.105, 8.81, 9.583], [1.285, 3.114, 12.7], [9.209, 6.753, 8.684], [0.376, 6.528, 6.865], [5.028, 0.92, 8.934], [7.989, 1.293, 15.724], [9.854, 1.72, 9.348], [5.696, 10.062, 8.434], [9.309, 6.097, 7.235], [1.32, 4.409, 7.846], [4.448, 7.002, 17.32], [7.377, 10.062, 22.709], [6.896, 0.418, 17.888], [2.123, 2.326, 24.474], [5.627, 3.698, 22.999], [5.961, 6.696, 16.764], [2.886, 2.576, 14.638], [3.879, 6.282, 24.102], [2.124, 6.183, 20.457], [2.127, 3.696, 23.001], [5.635, 9.85, 19.157], [9.126, 8.948, 23.002], [5.658, 3.424, 20.849], [5.63, 5.136, 24.525], [7.433, 2.2, 20.473], [0.475, 7.44, 20.398], [7.375, 7.536, 22.517], [0.379, 6.283, 24.102], [0.374, 7.535, 22.517], [9.127, 7.578, 24.475], [5.603, 8.68, 20.834], [2.042, 10.085, 18.554], [5.628, 10.386, 24.524], [9.002, 4.836, 18.805], [1.951, 0.928, 20.235], [8.977, 8.647, 20.864], [5.802, 0.897, 20.448], [2.124, 7.576, 24.477], [9.524, 8.328, 17.195], [2.126, 8.947, 23.003], [7.378, 6.283, 24.101], [3.872, 7.535, 22.518], [3.951, 0.403, 18.804], [0.377, 1.034, 24.099], [0.377, 10.061, 22.711], [0.284, 2.191, 20.368], [7.482, 3.374, 18.848], [2.296, 0.734, 16.826], [8.858, 5.468, 16.883], [0.373, 2.285, 22.515], [4.335, 8.273, 18.431], [0.451, 9.073, 19.306], [9.797, 5.397, 14.667], [7.363, 7.244, 20.402], [9.127, 10.386, 24.525], [3.87, 2.285, 22.516], [5.646, 4.524, 19.108], [0.378, 4.812, 22.712], [2.128, 10.385, 24.526], [2.104, 3.36, 20.849], [5.624, 2.328, 24.47], [5.503, 6.112, 20.617], [3.84, 7.254, 20.416], [2.13, 5.135, 24.526], [3.877, 1.034, 24.1], [9.124, 2.328, 24.471], [3.877, 4.811, 22.712], [5.624, 7.577, 24.473], [9.127, 3.699, 22.999], [9.046, 1.006, 20.294], [7.378, 1.034, 24.098], [3.876, 10.061, 22.712], [9.293, 6.227, 20.254], [0.301, 1.037, 18.239], [5.626, 8.949, 23.001], [3.767, 1.891, 20.415], [7.372, 2.287, 22.514], [3.912, 3.173, 18.928], [7.786, 7.534, 16.499], [9.128, 5.136, 24.525], [2.546, 9.736, 14.236], [7.378, 4.814, 22.709], [2.381, 8.697, 20.799], [7.205, 5.852, 18.906], [3.98, 2.317, 16.661], [6.83, 4.644, 15.689], [7.242, 8.493, 18.757], [4.015, 5.854, 18.446], [6.6, 10.489, 12.858], [1.177, 4.698, 14.788], [8.807, 3.609, 15.002], [9.04, 9.862, 18.89], [2.496, 7.649, 14.33], [5.5, 3.855, 17.102], [0.108, 3.622, 18.963], [9.071, 3.479, 20.951], [8.475, 0.026, 12.082], [4.68, 10.371, 13.535], [0.449, 7.055, 15.444], [0.625, 6.449, 18.233], [1.397, 0.884, 13.52], [8.066, 6.548, 14.79], [2.08, 4.61, 18.873]]}, "structure_after_r2SCAN": {"cell_angstrom": [10.5, 10.5, 30.0], "elements": "Si O O Si Si O O O O Si O O O Si O Si O Si O O O O Si O Si Si Si Si O O Si O O O Si Si Si Si O O O O Si O O O Si O O O O O O O O Si O O O O O O O O O Si O Si O Si O Si O O O Hf O O Hf O Hf Hf Hf O O Hf Hf O Hf O O O Hf O Hf O O O O O Hf Hf O O Hf O Hf O O O O O O Hf Hf O O Hf O O O O O Hf O Hf O O O Hf O Hf O O O Hf Hf O O Hf O O O O O Sm Sm O O O O O Gd Gd O O O Gd Sm O O Sm O Gd", "tags": "01111010111010101101110001110011001101001000010100111111110111100010000121221121212121122221121111212221221111211112212212112222221221121211212111111111111111111111", "positions_angstrom": [[6.169, 8.598, 8.855], [0.291, 9.8, 12.201], [10.047, 3.067, 10.43], [0.234, 8.568, 11.216], [9.151, 2.078, 14.851], [3.147, 6.063, 7.096], [3.624, 6.363, 10.987], [7.966, 6.501, 6.352], [5.586, 8.003, 10.284], [0.514, 7.586, 16.967], [0.059, 1.698, 15.625], [3.481, 0.656, 8.515], [5.766, 3.884, 13.895], [1.668, 5.991, 7.786], [5.356, 0.635, 15.59], [1.436, 3.488, 6.487], [7.368, 9.363, 15.803], [2.234, 3.861, 13.847], [7.749, 8.847, 9.046], [1.84, 3.122, 17.083], [5.08, 1.18, 10.519], [1.332, 7.451, 11.708], [9.06, 3.06, 6.832], [9.16, 4.525, 7.477], [2.323, 1.757, 8.703], [0.2, 3.951, 11.644], [4.935, 4.571, 12.734], [2.064, 6.283, 10.781], [2.502, 4.258, 5.474], [5.231, 5.897, 5.696], [9.093, 8.113, 9.522], [9.799, 4.882, 12.628], [0.892, 1.212, 9.225], [1.892, 6.64, 9.266], [4.902, 7.202, 11.547], [1.032, 1.743, 16.946], [6.396, 6.218, 6.84], [6.845, 0.345, 16.152], [6.425, 4.864, 7.777], [9.197, 1.808, 7.866], [1.736, 8.598, 17.183], [5.918, 7.503, 7.695], [6.14, 3.351, 7.2], [2.119, 2.193, 7.151], [5.834, 2.175, 8.269], [2.94, 2.699, 9.879], [3.899, 4.96, 6.123], [4.338, 8.127, 12.734], [10.445, 3.09, 5.892], [4.702, 3.563, 6.451], [3.51, 6.957, 15.937], [3.223, 1.238, 12.214], [1.337, 4.909, 11.0], [9.432, 1.408, 13.43], [5.704, 5.922, 12.2], [3.908, 2.179, 11.104], [4.667, 3.512, 11.554], [8.883, 0.749, 10.139], [7.493, 2.953, 6.317], [3.392, 4.927, 13.303], [9.125, 8.018, 11.205], [0.11, 8.801, 9.579], [1.245, 3.118, 12.682], [9.209, 6.753, 8.684], [0.376, 6.528, 6.865], [5.028, 0.92, 8.934], [7.864, 1.501, 15.627], [9.854, 1.72, 9.348], [5.696, 10.062, 8.434], [9.309, 6.097, 7.235], [1.32, 4.409, 7.846], [4.453, 7.061, 17.192], [7.373, 10.113, 22.531], [6.875, 0.508, 17.796], [2.119, 2.377, 24.297], [5.623, 3.749, 22.822], [5.959, 6.807, 16.6], [2.864, 2.588, 14.596], [3.875, 6.332, 23.924], [2.127, 6.277, 20.37], [2.123, 3.747, 22.824], [5.631, 9.906, 19.027], [9.122, 8.999, 22.824], [5.686, 3.483, 20.706], [5.626, 5.187, 24.348], [7.42, 2.25, 20.318], [0.428, 7.413, 20.24], [7.372, 7.587, 22.34], [0.375, 6.334, 23.924], [0.37, 7.586, 22.34], [9.123, 7.628, 24.298], [5.608, 8.722, 20.681], [2.099, 10.007, 18.576], [5.625, 10.437, 24.347], [8.994, 4.858, 18.698], [1.962, 1.001, 20.121], [8.932, 8.679, 20.712], [5.802, 0.946, 20.321], [2.12, 7.627, 24.3], [9.558, 8.329, 17.165], [2.122, 8.998, 22.826], [7.375, 6.334, 23.924], [3.868, 7.586, 22.341], [3.966, 0.498, 18.67], [0.373, 1.084, 23.922], [0.373, 10.112, 22.534], [0.274, 2.218, 20.212], [7.464, 3.432, 18.681], [2.211, 0.649, 16.75], [8.92, 5.514, 16.771], [0.369, 2.336, 22.338], [4.364, 8.369, 18.246], [0.44, 9.126, 19.311], [9.824, 5.476, 14.589], [7.352, 7.296, 20.244], [9.123, 10.437, 24.348], [3.866, 2.336, 22.338], [5.659, 4.593, 18.982], [0.375, 4.863, 22.535], [2.124, 10.436, 24.348], [2.082, 3.417, 20.699], [5.62, 2.379, 24.293], [5.543, 6.16, 20.477], [3.871, 7.296, 20.254], [2.126, 5.186, 24.349], [3.873, 1.085, 23.922], [9.12, 2.379, 24.294], [3.873, 4.862, 22.534], [5.621, 7.628, 24.296], [9.123, 3.75, 22.822], [9.03, 1.072, 20.224], [7.374, 1.085, 23.921], [3.872, 10.112, 22.534], [9.262, 6.259, 20.139], [0.245, 1.072, 18.217], [5.622, 9.0, 22.823], [3.776, 1.933, 20.282], [7.368, 2.338, 22.337], [3.94, 3.252, 18.849], [7.829, 7.552, 16.448], [9.124, 5.187, 24.348], [2.543, 9.583, 14.179], [7.374, 4.864, 22.532], [2.556, 8.842, 20.466], [7.219, 5.928, 18.713], [3.998, 2.245, 16.637], [6.848, 4.65, 15.57], [7.212, 8.543, 18.609], [4.047, 5.957, 18.374], [6.63, 10.095, 12.795], [1.258, 4.859, 14.631], [8.93, 3.671, 14.903], [9.036, 9.934, 18.771], [2.496, 7.467, 14.164], [5.426, 3.983, 17.009], [0.088, 3.661, 18.829], [9.038, 3.554, 20.774], [8.489, -0.056, 12.056], [4.669, 10.32, 13.442], [0.456, 7.1, 15.395], [0.592, 6.454, 18.184], [1.366, 0.817, 13.586], [8.135, 6.636, 14.697], [2.084, 4.651, 18.749]]}, "notes_on_the_results": {"known_limit": "Where our DFT code holds a lanthanide's 4f shell in the core, it uses pslibrary's PAW files with an added f projector. That projector was set by agreement with VASP, so a repeat in VASP isn't wholly independent. "}, "run_times": ["melt and quench of 2 cells with the learned potential PET-MAD, 64 runs (164 atoms): 3,923 to 6,856 s each on 4 vCPUs (AMD EPYC).", "r²SCAN relaxation in VASP, 127 runs (164 atoms): 1,276 to 7,498 s each on 16 vCPUs (AMD EPYC, Intel Xeon).", "HSE06 single point in VASP, 4 runs (164 atoms): 1,474 to 2,266 s each on 16 vCPUs (AMD EPYC)."]}